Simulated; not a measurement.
{"formula": "Na4Al3Ge3O12Cl", "space_group": "P-43n", "property": "orbital make-up of the electronic states", "method": {"name": "r²SCAN, with Löwdin's projections of the states", "program": "our DFT code", "known_error": "In our tests on 61 crystals, our DFT code and VASP agreed within 0.05 eV on a centre and 1 point on a share nine times in ten, but another choice of orbitals often changes a share by 10 to 60% of itself, and typically moves a centre by 0.1 eV, or by 0.3 for an early metal's d and 0.7 for a metal's p."}, "notes": ["Our DFT code projects the states on free atoms' orbitals, made orthogonal by Löwdin's method, and our own script averages over energy, so counts and shares are approximate.", "A shell's centre is the mean energy of the middle 80% of its filled states, over all its element's atoms, and its marks are the means around their 10% and 90% points. Its count includes its share of the bonds, so a formally empty shell has one too.", "What a shell has below the lowest energy that is counted, as in the 2s bands of N, O and F, is left out, so its count can be short.", "Energies are from the valence-band top, and states are counted down to −12 eV, or −17 for Ge 4s. A shell may have gaps between its marks, so its centre is a mean and needn't be a level. Weight in a distant band can pull a mark far out, and the centre too.", "The shares of the highest filled and the lowest empty state are means over any states that are degenerate with them. Those within 0.3 eV can differ, since a flatter band nearby can outweigh that state.", "The remaining notes are on the crystal's structure and ground state.", "The gap in r²SCAN is typically 20 to 30% too narrow, by our tests."], "caution": "Some of these results are doubtful; see the notes after them.", "values": {"filled_shells": {"Al 3p": {"electrons_per_atom": 0.7, "centre_eV": -2.56, "lower_mark_eV": -4.7, "upper_mark_eV": -0.8}, "Ge 4s": {"electrons_per_atom": 0.5, "centre_eV": -6.54, "lower_mark_eV": -6.9, "upper_mark_eV": -5.6}, "Ge 4p": {"electrons_per_atom": 1.0, "centre_eV": -3.38, "lower_mark_eV": -4.4, "upper_mark_eV": -1.6}, "O 2p": {"electrons_per_atom": 5.2, "centre_eV": -1.61, "lower_mark_eV": -4.7, "upper_mark_eV": -0.2}, "Cl 3p": {"electrons_per_atom": 5.8, "centre_eV": -0.3, "lower_mark_eV": -0.6, "upper_mark_eV": -0.2}}, "shares_within_0.3_eV_of_the_valence_band_top_percent": {"O 2p": 72, "Cl 3p": 26, "the rest": 2}, "shares_within_0.3_eV_of_the_conduction_band_bottom_percent": {"Ge 4s": 11, "O 2p": 6, "Al 3p": 1, "the rest": 82}, "shares_of_the_highest_filled_state_percent": {"O 2p": 98, "the rest": 1}, "shares_of_the_lowest_empty_state_percent": {"Ge 4s": 10, "O 2p": 4, "the rest": 85}}, "structure": {"cell": {"a": 9.031}, "sites": [["Na", "8e", 0.1729, 0.1729, 0.1729], ["Al", "6c", 0.25, 0.5, 0], ["Ge", "6d", 0.25, 0, 0.5], ["O", "24i", 0.0746, 0.3572, 0.6434], ["Cl", "2a", 0, 0, 0]], "relaxed_in": "r²SCAN", "starting_structure": "a measured one from the Crystallography Open Database"}, "ground_state": {"method": "r²SCAN", "program": "our DFT code", "energy_above_hull_meV_per_atom": 0, "magnetic_order": "none"}, "notes_on_the_results": {"notes": ["The rest of the states lies in shells that aren't named, such as most elements' outer s, or in no orbital, as between the atoms. At the conduction-band bottom it is so large that the named shells are a poor description. Most metals' empty p shells aren't projected on, so their neighbours' counts and shares take in part of that weight."]}, "run_times": {"this_property": ["Our DFT code, r²SCAN single point with density of states (46 atoms, 3×3×3 k-mesh, 6×6×6 k-mesh for the density of states): 72 s on 16 vCPUs (AMD EPYC)."]}}